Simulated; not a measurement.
{"material": "Cd on InGaP₂(110)", "family": "semiconductors under one contact", "design": {"semiconductor": "InGaP2", "face": "(110)", "contact": "Cd"}, "name": "Cd on InGaP₂(110)", "semiconductor": "InGaP2", "semiconductor_face": "(110)", "contact": "Cd", "contact_structure": "hcp", "contact_space_group": "P6_3/mmc", "spin": "none, so any magnetic order is left out", "terminating_element": null, "segregated_element": null, "method": "Periodic cells of alternating semiconductor and contact, each with two interfaces and its own orientation of the contact, which takes the strain. The learned potential PET-MAD chose each cell's endings and arrangement. Our DFT code then relaxed all but the semiconductor's middle in r²SCAN (PAW, 480 eV). A barrier joins r²SCAN's Fermi level to the bulk's HSE06 band edges through the electrostatic potential in that middle, with spin–orbit coupling in the valence edge. It and the interface energy are means of the cell's two interfaces. The interface energy is against the bulk semiconductor and the strained contact, whose strain energy is the learned potential's, at the chemical potentials given, which are in the middle of any range that is left free, and against the pure element for any added atoms. That with no reservoir has each cell at the potentials that favour it least, of those that the two crystals allow with the difference between the two mixed elements held as given. A relaxation has settled once its forces are under 0.12 eV/Å and the next step promises under 0.03 eV, or once they are under 0.35 eV/Å and two steps have gained under 0.03 eV.", "check_against_measurements": {"summary": "The calculated electron barriers were compared with 84 published values, for cleanly laid metals and a few silicides on 16 semiconductors, and their difference between two semiconductors under one contact was 0.42 eV off (root mean square), or 0.38 eV without two partly finished cases. Diamond, SiC, GaN and ZnO were then set aside, as their barriers had been 0.6 to 1.2 eV off in separate checks of changing the contact, and on the other eleven it was 0.30 eV off, against 0.58 eV for predicting none, with barriers that were 0.16 eV too low on average, and nearly 0.4 eV on ZnS, ZnTe and CdTe. The difference between two contacts on one III–V crystal was worse than predicting none, and so was that between two nitrides or other such compounds on Si or Ge. On Ge, counting a later comparison, six of the seven contacts that were calculated under 0.35 eV measure 0.49 to 0.60. The ordered alloys, InAs, GaSb, AlSb, AlP, BP, BAs, BeTe, CdSe, the polar faces of CdS, compound contacts on any of these but Si and Ge, hole barriers, interface energies and the effect of changing the face are unchecked.", "properties": {"electron barrier": {"bar": "missed, with an error in a change of 0.42 eV, against a bar of 0.40 and 1.50 for predicting no change, once two partly finished cases are counted", "least_change_taken_as_resolved": "0.45 eV"}}, "failed": {"a barrier's change between two contacts on one III–V crystal": "an error in a change of 0.22 eV, against a bar of 0.40 and 0.17 for predicting no change", "a barrier's change between two nitrides or other such compounds on Si or Ge": "an error in a change of 0.36 eV, against a bar of 0.40 and 0.26 for predicting no change"}}, "notes": ["every interface is clean and at 0 K; the search lets the outer 3 to 4 Å of each crystal mix, which for a reactive metal can take up most or all of the contact, as that may be only 11 Å thick", "the search is short and can miss the lowest arrangement, and the barriers have no image lowering or band bending", "the k-mesh is shifted to leave out the zone's centre, so states at a band's very edge aren't sampled; a negative barrier means that the Fermi level lies in the band, and its size is rough", "VASP supplied the band edges' small steps from the k-mesh to the true extrema, and the spin–orbit shift", "the two mixed elements' chemical potentials differ as the energies of formation of InP and GaP do, or as nearly as the contact allows", "InGaP₂ is an ordered crystal, which stands for the alloy with equal parts"], "caution": "Some of these results are doubtful; see the notes after them.", "electron_barrier_eV": 1.01, "hole_barrier_eV": 0.72, "hse06_band_gap_eV": 1.73, "interface_energy_J_per_m2": 0.55, "interface_energy_with_no_reservoir_J_per_m2": 0.55, "values_are": "means over the cells", "cells_without_a_result": 0, "barrier_standard_error_eV": 0.08, "barrier_standard_error_is": "from the 0.14 eV by which such a contact's cells usually scatter", "chemical_potentials_against_the_elements_eV": {"In": -0.35, "Ga": -0.64, "P": -0.35, "Cd": 0.0}, "cells": [{"contact_face": "(10-10)", "contact_strains_percent": [1.2, -1.1], "area_angstrom2": 68.6, "formula": "Cd40Ga18In21P39", "electron_barrier_eV": 0.89, "hole_barrier_eV": 0.84, "interface_energy_J_per_m2": 0.48, "k_mesh": [6, 2, 1], "largest_force_eV_per_angstrom": 0.073, "relaxation_settled": true, "thickest_mixed_layer_angstrom": 0.0, "contact_atoms": 40, "contact_atoms_over_3.6_angstrom_from_the_semiconductors": 26, "structure_from_the_learned_potential": {"lattice_angstrom": [[0.0, 5.714, 0.0], [-12.006, 0.0, 0.0], [-2.071, 2.804, 39.166]], "species": ["Cd", "Cd", "Cd", "Cd", "Cd", "Cd", "Cd", "Cd", "Cd", "Cd", "Cd", "Cd", "In", "In", "In", "P", "P", "P", "P", "P", "P", "Ga", "Ga", "Ga", "In", "In", "In", "P", "P", "P", "Ga", "P", "Ga", "P", "Ga", "P", "P", "In", "P", "In", "P", "In", "Ga", "P", "Ga", "P", "Ga", "P", "P", "In", "P", "In", "P", "In", "Ga", "P", "Ga", "P", "Ga", "P", "P", "In", "P", "In", "P", "In", "Ga", "P", "Ga", "P", "Ga", "P", "P", "P", "P", "In", "In", "In", "Ga", "Ga", "Ga", "P", "P", "P", "P", "P", "P", "In", "In", "In", "Cd", "Cd", "Cd", "Cd", "Cd", "Cd", "Cd", "Cd", "Cd", "Cd", "Cd", "Cd", "Cd", "Cd", "Cd", "Cd", "Cd", "Cd", "Cd", "Cd", "Cd", "Cd", "Cd", "Cd", "Cd", "Cd", "Cd", "Cd"], "cartesian_positions_angstrom": [[-6.434, 5.258, -16.229], [-9.498, 5.25, -16.228], [-0.496, 5.249, -16.16], [-3.431, 5.238, -16.156], [-7.972, 2.681, -15.364], [-4.989, 2.75, -15.245], [-10.962, 2.747, -15.244], [-1.973, 2.514, -15.183], [-7.964, 0.234, -13.833], [-4.997, 0.288, -13.727], [-10.939, 0.28, -13.731], [-1.968, 5.729, -13.559], [-1.986, 2.718, -12.209], [-10.047, 2.755, -12.22], [-5.935, 2.756, -12.215], [-0.029, 4.445, -11.94], [-3.946, 4.437, -11.936], [-7.992, 4.283, -11.931], [-9.998, 1.291, -10.073], [-5.993, 1.288, -10.073], [-1.993, 1.325, -10.028], [-7.997, 5.661, -9.979], [-3.99, 5.706, -9.934], [0.003, 5.709, -9.935], [-6.007, 2.833, -8.04], [-9.993, 2.834, -8.04], [-1.997, 2.865, -8.008], [-8.0, 4.395, -7.98], [-11.993, 4.395, -7.975], [-4.007, 4.394, -7.973], [-8.004, 0.0, -6.003], [-10.005, 1.308, -6.003], [-4.002, 0.0, -6.003], [-6.003, 1.308, -6.003], [0.0, 0.0, -6.003], [-2.001, 1.308, -6.003], [-8.004, 4.406, -4.002], [-10.005, 2.857, -4.002], [-4.002, 4.406, -4.002], [-6.003, 2.857, -4.002], [0.0, 4.406, -4.002], [-2.001, 2.857, -4.002], [-8.004, 0.0, -2.001], [-10.005, 1.308, -2.001], [-4.002, 0.0, -2.001], [-6.003, 1.308, -2.001], [0.0, 0.0, -2.001], [-2.001, 1.308, -2.001], [-8.004, 4.406, 0.0], [-10.005, 2.857, 0.0], [-4.002, 4.406, 0.0], [-6.003, 2.857, 0.0], [0.0, 4.406, 0.0], [-2.001, 2.857, 0.0], [-8.004, 0.0, 2.001], [-10.005, 1.308, 2.001], [-4.002, 0.0, 2.001], [-6.003, 1.308, 2.001], [0.0, 0.0, 2.001], [-2.001, 1.308, 2.001], [-8.004, 4.406, 4.002], [-10.005, 2.857, 4.002], [-4.002, 4.406, 4.002], [-6.003, 2.857, 4.002], [0.0, 4.406, 4.002], [-2.001, 2.857, 4.002], [-8.004, 0.0, 6.003], [-10.005, 1.308, 6.003], [-4.002, 0.0, 6.003], [-6.003, 1.308, 6.003], [0.0, 0.0, 6.003], [-2.001, 1.308, 6.003], [-7.998, 4.388, 7.969], [-0.014, 4.388, 7.968], [-4.007, 4.388, 7.974], [-10.01, 2.861, 8.011], [-2.014, 2.829, 8.042], [-6.0, 2.828, 8.044], [-8.015, 5.697, 9.933], [-12.009, 5.698, 9.932], [-4.01, 5.649, 9.976], [-10.012, 1.313, 10.025], [-2.007, 1.276, 10.068], [-6.011, 1.277, 10.071], [-4.012, 4.275, 11.928], [-11.973, 4.424, 11.929], [-8.056, 4.426, 11.933], [-1.96, 2.743, 12.209], [-6.065, 2.743, 12.213], [-10.014, 2.702, 12.205], [-10.028, 5.701, 13.55], [-1.05, 0.264, 13.716], [-6.996, 0.279, 13.72], [-4.023, 0.239, 13.822], [-10.03, 2.481, 15.174], [-1.049, 2.72, 15.235], [-7.016, 2.74, 15.245], [-4.034, 2.683, 15.357], [-11.498, 5.191, 16.15], [-8.566, 5.227, 16.151], [-2.493, 5.24, 16.215], [-5.562, 5.248, 16.216], [-2.509, 2.258, 17.879], [-5.55, 2.256, 17.883], [-8.547, 2.296, 17.807], [-11.522, 2.29, 17.802], [-4.032, 5.149, 18.757], [-7.038, 5.168, 18.748], [-10.037, 5.173, 18.732], [-1.027, 5.177, 18.748], [-4.031, 2.305, 20.432], [-7.028, 2.309, 20.413], [-10.036, 2.292, 20.398], [-1.034, 2.315, 20.41], [-5.524, 5.137, 21.353], [-8.519, 5.1, 21.279], [-11.563, 5.1, 21.281], [-2.55, 5.144, 21.354]]}, "structure_relaxed_in_r2scan": {"lattice_angstrom": [[0.0, 5.714, 0.0], [-12.006, 0.0, 0.0], [-2.066, 2.692, 39.338]], "species": ["Cd", "Cd", "Cd", "Cd", "Cd", "Cd", "Cd", "Cd", "Cd", "Cd", "Cd", "Cd", "In", "In", "In", "P", "P", "P", "P", "P", "P", "Ga", "Ga", "Ga", "In", "In", "In", "P", "P", "P", "Ga", "P", "Ga", "P", "Ga", "P", "P", "In", "P", "In", "P", "In", "Ga", "P", "Ga", "P", "Ga", "P", "P", "In", "P", "In", "P", "In", "Ga", "P", "Ga", "P", "Ga", "P", "P", "In", "P", "In", "P", "In", "Ga", "P", "Ga", "P", "Ga", "P", "P", "P", "P", "In", "In", "In", "Ga", "Ga", "Ga", "P", "P", "P", "P", "P", "P", "In", "In", "In", "Cd", "Cd", "Cd", "Cd", "Cd", "Cd", "Cd", "Cd", "Cd", "Cd", "Cd", "Cd", "Cd", "Cd", "Cd", "Cd", "Cd", "Cd", "Cd", "Cd", "Cd", "Cd", "Cd", "Cd", "Cd", "Cd", "Cd", "Cd"], "cartesian_positions_angstrom": [[-6.433, 5.207, -16.238], [-9.506, 5.203, -16.24], [-0.505, 5.308, -16.188], [-3.426, 5.294, -16.184], [-7.974, 2.555, -15.417], [-4.993, 2.707, -15.256], [-10.958, 2.708, -15.254], [-1.972, 2.464, -15.16], [-7.969, 0.221, -13.805], [-5.016, 0.283, -13.726], [-10.923, 0.274, -13.726], [-1.973, 5.66, -13.547], [-1.989, 2.712, -12.195], [-10.068, 2.739, -12.208], [-5.918, 2.737, -12.205], [-0.028, 4.442, -11.921], [-3.952, 4.433, -11.918], [-7.993, 4.25, -11.923], [-9.996, 1.285, -10.06], [-5.997, 1.282, -10.059], [-1.994, 1.33, -10.014], [-7.997, 5.648, -9.992], [-3.986, 5.708, -9.933], [-0.0, 5.712, -9.933], [-6.009, 2.834, -8.043], [-9.991, 2.835, -8.042], [-1.997, 2.872, -8.006], [-8.0, 4.395, -7.979], [-11.992, 4.394, -7.97], [-4.008, 4.393, -7.969], [-8.004, 0.0, -6.003], [-10.005, 1.308, -6.003], [-4.002, 0.0, -6.003], [-6.003, 1.308, -6.003], [0.0, 0.0, -6.003], [-2.001, 1.308, -6.003], [-8.004, 4.406, -4.002], [-10.005, 2.857, -4.002], [-4.002, 4.406, -4.002], [-6.003, 2.857, -4.002], [0.0, 4.406, -4.002], [-2.001, 2.857, -4.002], [-8.004, 0.0, -2.001], [-10.005, 1.308, -2.001], [-4.002, 0.0, -2.001], [-6.003, 1.308, -2.001], [0.0, 0.0, -2.001], [-2.001, 1.308, -2.001], [-8.004, 4.406, 0.0], [-10.005, 2.857, 0.0], [-4.002, 4.406, 0.0], [-6.003, 2.857, 0.0], [0.0, 4.406, 0.0], [-2.001, 2.857, 0.0], [-8.004, 0.0, 2.001], [-10.005, 1.308, 2.001], [-4.002, 0.0, 2.001], [-6.003, 1.308, 2.001], [0.0, 0.0, 2.001], [-2.001, 1.308, 2.001], [-8.004, 4.406, 4.002], [-10.005, 2.857, 4.002], [-4.002, 4.406, 4.002], [-6.003, 2.857, 4.002], [0.0, 4.406, 4.002], [-2.001, 2.857, 4.002], [-8.004, 0.0, 6.003], [-10.005, 1.308, 6.003], [-4.002, 0.0, 6.003], [-6.003, 1.308, 6.003], [0.0, 0.0, 6.003], [-2.001, 1.308, 6.003], [-7.997, 4.388, 7.962], [-0.014, 4.388, 7.962], [-4.006, 4.389, 7.971], [-10.009, 2.87, 8.004], [-2.015, 2.832, 8.04], [-5.996, 2.831, 8.041], [-8.019, 5.701, 9.922], [-12.005, 5.702, 9.921], [-4.009, 5.638, 9.981], [-10.012, 1.32, 10.004], [-2.01, 1.273, 10.051], [-6.009, 1.272, 10.052], [-4.011, 4.235, 11.902], [-11.976, 4.421, 11.897], [-8.055, 4.418, 11.899], [-1.938, 2.725, 12.193], [-6.085, 2.725, 12.194], [-10.016, 2.693, 12.182], [-10.026, 5.626, 13.522], [-1.068, 0.248, 13.7], [-6.984, 0.261, 13.701], [-4.027, 0.214, 13.771], [-10.035, 2.418, 15.13], [-1.056, 2.672, 15.216], [-7.01, 2.683, 15.221], [-4.033, 2.552, 15.367], [-11.489, 5.224, 16.144], [-8.57, 5.244, 16.142], [-2.495, 5.169, 16.193], [-5.562, 5.174, 16.192], [-2.483, 2.274, 17.902], [-5.58, 2.273, 17.904], [-8.568, 2.36, 17.865], [-11.502, 2.355, 17.862], [-4.031, 5.17, 18.756], [-7.048, 5.236, 18.776], [-10.034, 5.254, 18.789], [-1.013, 5.238, 18.776], [-4.032, 2.361, 20.489], [-7.02, 2.362, 20.502], [-10.035, 2.295, 20.523], [-1.044, 2.364, 20.498], [-5.499, 5.168, 21.405], [-8.49, 5.087, 21.368], [-11.587, 5.086, 21.368], [-2.567, 5.175, 21.404]]}}, {"contact_face": "(0001)", "contact_strains_percent": [3.9, -3.7], "area_angstrom2": 91.5, "formula": "Cd66Ga24In28P52", "electron_barrier_eV": 1.08, "hole_barrier_eV": 0.65, "interface_energy_J_per_m2": 0.59, "k_mesh": [6, 2, 1], "largest_force_eV_per_angstrom": 0.052, "relaxation_settled": true, "thickest_mixed_layer_angstrom": 0.0, "contact_atoms": 66, "contact_atoms_over_3.6_angstrom_from_the_semiconductors": 48, "structure_from_the_learned_potential": {"lattice_angstrom": [[0.0, 5.714, 0.0], [-16.008, 0.0, 0.0], [-5.596, -1.654, 42.734]], "species": ["Cd", "Cd", "Cd", "Cd", "Cd", "Cd", "Cd", "Cd", "Cd", "Cd", "Cd", "Cd", "Cd", "Cd", "Cd", "Cd", "Cd", "Cd", "Cd", "Cd", "Cd", "In", "In", "In", "In", "P", "P", "P", "P", "P", "P", "P", "P", "Ga", "Ga", "Ga", "Ga", "In", "In", "In", "In", "P", "P", "P", "P", "Ga", "P", "Ga", "P", "Ga", "P", "Ga", "P", "P", "In", "P", "In", "P", "In", "P", "In", "Ga", "P", "Ga", "P", "Ga", "P", "Ga", "P", "P", "In", "P", "In", "P", "In", "P", "In", "Ga", "P", "Ga", "P", "Ga", "P", "Ga", "P", "P", "In", "P", "In", "P", "In", "P", "In", "Ga", "P", "Ga", "P", "Ga", "P", "Ga", "P", "P", "P", "P", "P", "In", "In", "In", "In", "Ga", "Ga", "Ga", "Ga", "P", "P", "P", "P", "P", "P", "P", "P", "In", "In", "In", "In", "Cd", "Cd", "Cd", "Cd", "Cd", "Cd", "Cd", "Cd", "Cd", "Cd", "Cd", "Cd", "Cd", "Cd", "Cd", "Cd", "Cd", "Cd", "Cd", "Cd", "Cd", "Cd", "Cd", "Cd", "Cd", "Cd", "Cd", "Cd", "Cd", "Cd", "Cd", "Cd", "Cd", "Cd", "Cd", "Cd", "Cd", "Cd", "Cd", "Cd", "Cd", "Cd", "Cd", "Cd", "Cd"], "cartesian_positions_angstrom": [[-14.147, 2.024, -17.801], [-9.013, 1.924, -17.617], [-3.147, 2.096, -17.648], [-6.146, 2.168, -17.595], [-11.695, 0.487, -17.353], [-0.592, 3.49, -17.094], [-11.669, 3.368, -16.922], [-6.274, -0.433, -16.207], [-0.447, 0.604, -16.699], [-3.138, 5.046, -16.356], [-9.258, 4.879, -16.227], [-14.18, 4.694, -15.964], [-7.521, 2.798, -14.953], [-13.388, 1.948, -14.825], [-10.265, 1.885, -14.782], [-2.098, 1.807, -14.753], [-4.682, 2.983, -14.999], [-11.813, 5.222, -14.211], [-15.698, 0.543, -13.741], [-4.566, 0.34, -13.798], [-7.978, 5.941, -13.753], [-1.966, 2.918, -12.155], [-9.967, 2.755, -12.07], [-14.063, 2.799, -12.136], [-5.978, 2.815, -12.094], [-15.974, 4.462, -11.968], [-4.011, 4.429, -11.918], [-11.994, 4.265, -11.902], [-7.998, 4.341, -11.828], [-1.988, 1.343, -10.096], [-14.005, 1.296, -10.06], [-9.991, 1.247, -10.028], [-5.998, 1.288, -10.036], [0.002, 5.708, -9.967], [-12.014, 5.679, -9.994], [-3.981, 5.723, -9.948], [-7.987, 5.676, -9.895], [-1.992, 2.842, -8.041], [-14.008, 2.845, -8.042], [-10.018, 2.837, -8.038], [-5.982, 2.851, -8.026], [-16.01, 4.405, -7.983], [-3.986, 4.409, -7.977], [-12.009, 4.398, -7.986], [-7.999, 4.372, -7.94], [-12.006, 0.0, -6.003], [-14.007, 1.308, -6.003], [-8.004, 0.0, -6.003], [-10.005, 1.308, -6.003], [-4.002, 0.0, -6.003], [-6.003, 1.308, -6.003], [0.0, 0.0, -6.003], [-2.001, 1.308, -6.003], [-12.006, 4.406, -4.002], [-14.007, 2.857, -4.002], [-8.004, 4.406, -4.002], [-10.005, 2.857, -4.002], [-4.002, 4.406, -4.002], [-6.003, 2.857, -4.002], [0.0, 4.406, -4.002], [-2.001, 2.857, -4.002], [-12.006, 0.0, -2.001], [-14.007, 1.308, -2.001], [-8.004, 0.0, -2.001], [-10.005, 1.308, -2.001], [-4.002, 0.0, -2.001], [-6.003, 1.308, -2.001], [0.0, 0.0, -2.001], [-2.001, 1.308, -2.001], [-12.006, 4.406, 0.0], [-14.007, 2.857, 0.0], [-8.004, 4.406, 0.0], [-10.005, 2.857, 0.0], [-4.002, 4.406, 0.0], [-6.003, 2.857, 0.0], [0.0, 4.406, 0.0], [-2.001, 2.857, 0.0], [-12.006, 0.0, 2.001], [-14.007, 1.308, 2.001], [-8.004, 0.0, 2.001], [-10.005, 1.308, 2.001], [-4.002, 0.0, 2.001], [-6.003, 1.308, 2.001], [0.0, 0.0, 2.001], [-2.001, 1.308, 2.001], [-12.006, 4.406, 4.002], [-14.007, 2.857, 4.002], [-8.004, 4.406, 4.002], [-10.005, 2.857, 4.002], [-4.002, 4.406, 4.002], [-6.003, 2.857, 4.002], [0.0, 4.406, 4.002], [-2.001, 2.857, 4.002], [-12.006, 0.0, 6.003], [-14.007, 1.308, 6.003], [-8.004, 0.0, 6.003], [-10.005, 1.308, 6.003], [-4.002, 0.0, 6.003], [-6.003, 1.308, 6.003], [0.0, 0.0, 6.003], [-2.001, 1.308, 6.003], [-12.01, 4.372, 7.944], [-0.006, 4.41, 7.992], [-4.003, 4.383, 7.964], [-8.008, 4.407, 7.988], [-14.024, 2.842, 8.031], [-10.001, 2.842, 8.03], [-1.991, 2.842, 8.038], [-6.018, 2.842, 8.034], [-12.015, 5.66, 9.92], [-0.002, 5.697, 9.998], [-4.007, 5.702, 9.92], [-8.021, 5.702, 9.986], [-14.0, 1.273, 10.033], [-10.032, 1.272, 10.029], [-6.003, 1.288, 10.053], [-2.011, 1.292, 10.062], [-15.984, 4.298, 11.909], [-4.012, 4.425, 11.897], [-12.017, 4.422, 11.905], [-8.043, 4.284, 11.882], [-13.942, 2.779, 12.08], [-10.098, 2.775, 12.076], [-5.989, 2.824, 12.096], [-2.032, 2.833, 12.104], [-15.682, 5.213, 14.233], [-3.904, 0.353, 13.829], [-12.062, 0.411, 13.79], [-8.322, 5.249, 14.167], [-3.936, 3.046, 14.929], [-6.565, 1.78, 14.673], [-1.316, 1.813, 14.734], [-9.821, 2.017, 14.797], [-14.249, 2.073, 14.815], [-10.672, 4.645, 16.003], [-5.44, 5.134, 16.307], [-15.931, 3.646, 16.766], [-13.417, -0.455, 16.4], [-8.038, 0.603, 17.087], [-2.477, -0.528, 16.407], [-8.052, 3.48, 16.74], [-2.55, 2.352, 17.609], [-16.023, 0.798, 17.438], [-13.414, 2.353, 17.617], [-5.448, 2.265, 17.514], [-10.617, 1.847, 17.625], [-9.452, 3.233, 20.584], [-9.382, 0.261, 19.775], [-11.756, 4.514, 18.867], [-14.81, 2.944, 20.212], [-12.107, 1.705, 20.313], [-14.57, 0.05, 19.883], [-1.346, 4.507, 19.446], [-4.124, 3.281, 20.333], [-1.506, 1.673, 20.339], [-4.06, 0.272, 19.277], [-6.685, 4.569, 19.242], [-6.843, 1.78, 20.152], [-7.79, 2.629, 23.2], [-7.673, -0.338, 22.212], [-10.416, 3.884, 23.799], [-13.197, 2.71, 23.786], [-10.418, 1.128, 22.605], [-12.531, -0.902, 21.864], [-15.561, 4.311, 22.781], [-2.465, 2.672, 23.25], [-15.738, 1.436, 22.7], [-2.41, -0.325, 22.254], [-5.187, 4.09, 23.18], [-5.058, 1.251, 22.422]]}, "structure_relaxed_in_r2scan": {"lattice_angstrom": [[0.0, 5.714, 0.0], [-16.008, 0.0, 0.0], [-5.713, -1.202, 43.259]], "species": ["Cd", "Cd", "Cd", "Cd", "Cd", "Cd", "Cd", "Cd", "Cd", "Cd", "Cd", "Cd", "Cd", "Cd", "Cd", "Cd", "Cd", "Cd", "Cd", "Cd", "Cd", "In", "In", "In", "In", "P", "P", "P", "P", "P", "P", "P", "P", "Ga", "Ga", "Ga", "Ga", "In", "In", "In", "In", "P", "P", "P", "P", "Ga", "P", "Ga", "P", "Ga", "P", "Ga", "P", "P", "In", "P", "In", "P", "In", "P", "In", "Ga", "P", "Ga", "P", "Ga", "P", "Ga", "P", "P", "In", "P", "In", "P", "In", "P", "In", "Ga", "P", "Ga", "P", "Ga", "P", "Ga", "P", "P", "In", "P", "In", "P", "In", "P", "In", "Ga", "P", "Ga", "P", "Ga", "P", "Ga", "P", "P", "P", "P", "P", "In", "In", "In", "In", "Ga", "Ga", "Ga", "Ga", "P", "P", "P", "P", "P", "P", "P", "P", "In", "In", "In", "In", "Cd", "Cd", "Cd", "Cd", "Cd", "Cd", "Cd", "Cd", "Cd", "Cd", "Cd", "Cd", "Cd", "Cd", "Cd", "Cd", "Cd", "Cd", "Cd", "Cd", "Cd", "Cd", "Cd", "Cd", "Cd", "Cd", "Cd", "Cd", "Cd", "Cd", "Cd", "Cd", "Cd", "Cd", "Cd", "Cd", "Cd", "Cd", "Cd", "Cd", "Cd", "Cd", "Cd", "Cd", "Cd"], "cartesian_positions_angstrom": [[-14.162, 1.938, -17.936], [-8.944, 1.618, -17.82], [-3.107, 2.076, -17.786], [-6.097, 2.168, -17.656], [-11.676, 0.312, -17.818], [-0.552, 3.512, -17.388], [-11.723, 3.224, -17.119], [-6.383, -0.469, -16.265], [-0.404, 0.59, -16.689], [-3.162, 5.012, -16.517], [-9.477, 4.797, -16.123], [-14.108, 4.696, -15.849], [-7.51, 2.819, -14.888], [-13.399, 2.002, -14.864], [-10.27, 1.972, -14.86], [-2.079, 1.75, -14.732], [-4.66, 2.906, -15.021], [-11.746, 5.417, -14.041], [-15.667, 0.556, -13.738], [-4.516, 0.224, -13.899], [-8.124, 5.948, -13.765], [-1.979, 2.926, -12.138], [-9.997, 2.778, -12.049], [-14.085, 2.779, -12.129], [-5.971, 2.794, -12.11], [-15.978, 4.472, -11.964], [-4.031, 4.438, -11.902], [-12.037, 4.258, -11.846], [-7.996, 4.345, -11.838], [-1.999, 1.348, -10.085], [-14.017, 1.292, -10.038], [-10.0, 1.238, -10.028], [-6.007, 1.3, -10.032], [-0.01, 5.708, -9.961], [-12.028, 5.673, -9.957], [-3.994, 5.733, -9.945], [-7.985, 5.676, -9.904], [-2.0, 2.847, -8.032], [-14.016, 2.848, -8.031], [-10.017, 2.833, -8.036], [-5.989, 2.858, -8.023], [-16.016, 4.404, -7.982], [-3.992, 4.411, -7.978], [-12.011, 4.388, -7.968], [-8.007, 4.374, -7.946], [-12.006, 0.0, -6.003], [-14.007, 1.308, -6.003], [-8.004, 0.0, -6.003], [-10.005, 1.308, -6.003], [-4.002, 0.0, -6.003], [-6.003, 1.308, -6.003], [0.0, 0.0, -6.003], [-2.001, 1.308, -6.003], [-12.006, 4.406, -4.002], [-14.007, 2.857, -4.002], [-8.004, 4.406, -4.002], [-10.005, 2.857, -4.002], [-4.002, 4.406, -4.002], [-6.003, 2.857, -4.002], [0.0, 4.406, -4.002], [-2.001, 2.857, -4.002], [-12.006, 0.0, -2.001], [-14.007, 1.308, -2.001], [-8.004, 0.0, -2.001], [-10.005, 1.308, -2.001], [-4.002, 0.0, -2.001], [-6.003, 1.308, -2.001], [0.0, 0.0, -2.001], [-2.001, 1.308, -2.001], [-12.006, 4.406, 0.0], [-14.007, 2.857, 0.0], [-8.004, 4.406, 0.0], [-10.005, 2.857, 0.0], [-4.002, 4.406, 0.0], [-6.003, 2.857, 0.0], [0.0, 4.406, 0.0], [-2.001, 2.857, 0.0], [-12.006, 0.0, 2.001], [-14.007, 1.308, 2.001], [-8.004, 0.0, 2.001], [-10.005, 1.308, 2.001], [-4.002, 0.0, 2.001], [-6.003, 1.308, 2.001], [0.0, 0.0, 2.001], [-2.001, 1.308, 2.001], [-12.006, 4.406, 4.002], [-14.007, 2.857, 4.002], [-8.004, 4.406, 4.002], [-10.005, 2.857, 4.002], [-4.002, 4.406, 4.002], [-6.003, 2.857, 4.002], [0.0, 4.406, 4.002], [-2.001, 2.857, 4.002], [-12.006, 0.0, 6.003], [-14.007, 1.308, 6.003], [-8.004, 0.0, 6.003], [-10.005, 1.308, 6.003], [-4.002, 0.0, 6.003], [-6.003, 1.308, 6.003], [0.0, 0.0, 6.003], [-2.001, 1.308, 6.003], [-12.006, 4.356, 7.937], [0.0, 4.391, 7.982], [-4.0, 4.364, 7.951], [-8.008, 4.395, 7.971], [-14.019, 2.831, 8.027], [-9.996, 2.832, 8.031], [-1.986, 2.833, 8.028], [-6.018, 2.838, 8.026], [-12.001, 5.644, 9.897], [0.014, 5.665, 9.986], [-4.002, 5.682, 9.897], [-8.024, 5.687, 9.957], [-13.988, 1.244, 10.012], [-10.03, 1.266, 10.032], [-6.0, 1.261, 10.025], [-2.001, 1.254, 10.03], [-15.961, 4.247, 11.884], [-4.009, 4.41, 11.876], [-12.007, 4.412, 11.88], [-8.05, 4.253, 11.822], [-13.904, 2.75, 12.052], [-10.088, 2.769, 12.097], [-5.998, 2.805, 12.045], [-2.03, 2.812, 12.038], [-15.822, 5.168, 14.23], [-3.853, 0.37, 13.792], [-12.183, 0.4, 13.755], [-7.992, 5.337, 14.064], [-3.874, 3.112, 14.812], [-6.484, 1.889, 14.702], [-1.302, 1.823, 14.723], [-9.822, 1.888, 14.818], [-14.336, 2.025, 14.792], [-10.608, 4.706, 15.842], [-5.462, 5.141, 16.177], [-15.906, 3.555, 16.826], [-13.427, -0.592, 16.288], [-8.057, 0.599, 17.223], [-2.38, -0.564, 16.335], [-8.015, 3.511, 16.649], [-2.492, 2.272, 17.601], [-15.903, 0.652, 17.745], [-13.325, 2.215, 17.599], [-5.369, 2.338, 17.513], [-10.481, 2.142, 17.782], [-9.291, 3.254, 20.611], [-9.364, 0.351, 19.915], [-11.868, 4.711, 18.802], [-14.817, 3.007, 20.174], [-12.077, 1.744, 20.364], [-14.623, 0.135, 20.378], [-1.436, 4.48, 19.577], [-4.16, 3.377, 20.574], [-1.594, 1.635, 20.443], [-4.06, 0.091, 18.932], [-6.739, 4.484, 19.3], [-6.607, 1.642, 20.166], [-7.953, 2.778, 23.35], [-7.748, -0.186, 22.42], [-10.557, 4.202, 24.192], [-13.466, 3.073, 24.398], [-10.672, 1.324, 22.868], [-12.326, -1.182, 21.866], [-15.569, 4.425, 22.917], [-2.463, 2.733, 23.294], [-15.646, 1.566, 22.88], [-2.508, -0.18, 22.574], [-5.264, 4.283, 23.629], [-5.199, 1.432, 22.717]]}}, {"contact_face": "(10-10)", "contact_strains_percent": [3.9, -3.7], "area_angstrom2": 68.6, "formula": "Cd38Ga18In21P39", "electron_barrier_eV": 1.06, "hole_barrier_eV": 0.67, "interface_energy_J_per_m2": 0.56, "k_mesh": [6, 2, 1], "largest_force_eV_per_angstrom": 0.045, "relaxation_settled": true, "thickest_mixed_layer_angstrom": 0.0, "contact_atoms": 38, "contact_atoms_over_3.6_angstrom_from_the_semiconductors": 24, "structure_from_the_learned_potential": {"lattice_angstrom": [[0.0, 5.714, 0.0], [-12.006, 0.0, 0.0], [-0.328, -1.434, 39.091]], "species": ["Cd", "Cd", "Cd", "Cd", "Cd", "Cd", "Cd", "Cd", "Cd", "Cd", "Cd", "In", "In", "In", "P", "P", "P", "P", "P", "P", "Ga", "Ga", "Ga", "In", "In", "In", "P", "P", "P", "Ga", "P", "Ga", "P", "Ga", "P", "P", "In", "P", "In", "P", "In", "Ga", "P", "Ga", "P", "Ga", "P", "P", "In", "P", "In", "P", "In", "Ga", "P", "Ga", "P", "Ga", "P", "P", "In", "P", "In", "P", "In", "Ga", "P", "Ga", "P", "Ga", "P", "P", "P", "P", "In", "In", "In", "Ga", "Ga", "Ga", "P", "P", "P", "P", "P", "P", "In", "In", "In", "Cd", "Cd", "Cd", "Cd", "Cd", "Cd", "Cd", "Cd", "Cd", "Cd", "Cd", "Cd", "Cd", "Cd", "Cd", "Cd", "Cd", "Cd", "Cd", "Cd", "Cd", "Cd", "Cd", "Cd", "Cd", "Cd", "Cd"], "cartesian_positions_angstrom": [[-11.405, 1.695, -16.852], [-4.429, 1.4, -16.53], [-5.165, 4.294, -16.244], [-10.778, 4.55, -16.501], [-1.683, 4.489, -15.026], [-9.554, 2.287, -14.789], [-6.591, 2.131, -14.723], [-1.949, 1.645, -14.811], [-8.17, 5.294, -14.237], [-4.478, 0.309, -13.818], [-11.43, 0.378, -13.81], [-1.99, 2.91, -12.196], [-10.031, 2.775, -12.02], [-5.962, 2.765, -12.05], [-7.995, 4.308, -11.915], [-11.954, 4.426, -11.931], [-4.031, 4.41, -11.931], [-1.996, 1.337, -10.12], [-5.993, 1.275, -10.007], [-10.001, 1.266, -10.0], [-7.995, 5.682, -9.981], [-3.983, 5.703, -9.962], [-0.012, 5.704, -9.956], [-1.998, 2.829, -8.051], [-5.995, 2.856, -8.023], [-10.005, 2.857, -8.021], [-8.0, 4.398, -7.981], [-3.983, 4.402, -7.98], [-0.011, 4.4, -7.977], [-8.004, 0.0, -6.003], [-10.005, 1.308, -6.003], [-4.002, 0.0, -6.003], [-6.003, 1.308, -6.003], [0.0, 0.0, -6.003], [-2.001, 1.308, -6.003], [-8.004, 4.406, -4.002], [-10.005, 2.857, -4.002], [-4.002, 4.406, -4.002], [-6.003, 2.857, -4.002], [0.0, 4.406, -4.002], [-2.001, 2.857, -4.002], [-8.004, 0.0, -2.001], [-10.005, 1.308, -2.001], [-4.002, 0.0, -2.001], [-6.003, 1.308, -2.001], [0.0, 0.0, -2.001], [-2.001, 1.308, -2.001], [-8.004, 4.406, 0.0], [-10.005, 2.857, 0.0], [-4.002, 4.406, 0.0], [-6.003, 2.857, 0.0], [0.0, 4.406, 0.0], [-2.001, 2.857, 0.0], [-8.004, 0.0, 2.001], [-10.005, 1.308, 2.001], [-4.002, 0.0, 2.001], [-6.003, 1.308, 2.001], [0.0, 0.0, 2.001], [-2.001, 1.308, 2.001], [-8.004, 4.406, 4.002], [-10.005, 2.857, 4.002], [-4.002, 4.406, 4.002], [-6.003, 2.857, 4.002], [0.0, 4.406, 4.002], [-2.001, 2.857, 4.002], [-8.004, 0.0, 6.003], [-10.005, 1.308, 6.003], [-4.002, 0.0, 6.003], [-6.003, 1.308, 6.003], [0.0, 0.0, 6.003], [-2.001, 1.308, 6.003], [-4.025, 4.394, 7.974], [-7.995, 4.402, 7.985], [-12.004, 4.391, 7.974], [-2.009, 2.86, 8.012], [-9.999, 2.847, 8.032], [-6.014, 2.826, 8.052], [-4.027, 5.696, 9.954], [-7.992, 5.692, 9.98], [-0.008, 5.676, 9.97], [-2.011, 1.263, 9.982], [-10.007, 1.259, 10.02], [-6.006, 1.331, 10.12], [-8.052, 4.382, 11.939], [-3.98, 4.43, 11.944], [-0.014, 4.302, 11.901], [-9.998, 2.758, 12.052], [-2.056, 2.774, 12.002], [-6.026, 2.879, 12.213], [-3.251, 0.445, 13.705], [-8.417, 0.228, 13.891], [-12.038, 5.301, 14.226], [-5.973, 1.492, 14.754], [-10.364, 2.174, 14.766], [-1.288, 2.257, 14.745], [-5.275, 4.315, 15.021], [-2.429, 4.579, 16.203], [-8.882, 4.244, 16.506], [-8.485, 1.366, 16.751], [-3.547, 1.697, 16.505], [-11.822, 3.224, 17.129], [-6.107, 2.964, 17.546], [-11.513, 6.072, 16.991], [-5.898, 5.78, 17.553], [-8.686, 3.108, 19.418], [-2.628, 3.095, 18.903], [-8.591, 5.956, 19.456], [-2.416, 5.945, 18.819], [-11.572, 1.739, 19.684], [-5.421, 1.49, 20.107], [-11.398, 4.575, 19.686], [-5.523, 4.322, 20.107], [-8.307, 1.826, 22.003], [-2.458, 1.647, 21.525], [-8.243, 4.678, 22.094], [-2.185, 4.477, 21.428]]}, "structure_relaxed_in_r2scan": {"lattice_angstrom": [[0.0, 5.714, 0.0], [-12.006, 0.0, 0.0], [-0.313, -1.541, 39.399]], "species": ["Cd", "Cd", "Cd", "Cd", "Cd", "Cd", "Cd", "Cd", "Cd", "Cd", "Cd", "In", "In", "In", "P", "P", "P", "P", "P", "P", "Ga", "Ga", "Ga", "In", "In", "In", "P", "P", "P", "Ga", "P", "Ga", "P", "Ga", "P", "P", "In", "P", "In", "P", "In", "Ga", "P", "Ga", "P", "Ga", "P", "P", "In", "P", "In", "P", "In", "Ga", "P", "Ga", "P", "Ga", "P", "P", "In", "P", "In", "P", "In", "Ga", "P", "Ga", "P", "Ga", "P", "P", "P", "P", "In", "In", "In", "Ga", "Ga", "Ga", "P", "P", "P", "P", "P", "P", "In", "In", "In", "Cd", "Cd", "Cd", "Cd", "Cd", "Cd", "Cd", "Cd", "Cd", "Cd", "Cd", "Cd", "Cd", "Cd", "Cd", "Cd", "Cd", "Cd", "Cd", "Cd", "Cd", "Cd", "Cd", "Cd", "Cd", "Cd", "Cd"], "cartesian_positions_angstrom": [[-11.392, 1.748, -16.92], [-4.442, 1.521, -16.6], [-5.267, 4.396, -16.328], [-10.878, 4.586, -16.54], [-1.893, 4.54, -14.967], [-9.567, 2.258, -14.797], [-6.571, 2.198, -14.744], [-1.935, 1.674, -14.844], [-7.938, 5.29, -14.226], [-4.53, 0.244, -13.891], [-11.354, 0.201, -13.908], [-1.992, 2.951, -12.174], [-10.02, 2.75, -12.04], [-5.983, 2.735, -12.03], [-8.0, 4.298, -11.885], [-11.932, 4.415, -11.922], [-4.064, 4.406, -11.93], [-1.996, 1.328, -10.134], [-5.998, 1.255, -9.988], [-10.001, 1.258, -10.001], [-8.0, 5.665, -9.957], [-3.986, 5.692, -9.959], [-0.007, 5.696, -9.954], [-1.998, 2.821, -8.054], [-5.993, 2.854, -8.017], [-10.009, 2.851, -8.021], [-8.002, 4.382, -7.967], [-3.981, 4.392, -7.978], [-0.014, 4.392, -7.977], [-8.004, 0.0, -6.003], [-10.005, 1.308, -6.003], [-4.002, 0.0, -6.003], [-6.003, 1.308, -6.003], [0.0, 0.0, -6.003], [-2.001, 1.308, -6.003], [-8.004, 4.406, -4.002], [-10.005, 2.857, -4.002], [-4.002, 4.406, -4.002], [-6.003, 2.857, -4.002], [0.0, 4.406, -4.002], [-2.001, 2.857, -4.002], [-8.004, 0.0, -2.001], [-10.005, 1.308, -2.001], [-4.002, 0.0, -2.001], [-6.003, 1.308, -2.001], [0.0, 0.0, -2.001], [-2.001, 1.308, -2.001], [-8.004, 4.406, 0.0], [-10.005, 2.857, 0.0], [-4.002, 4.406, 0.0], [-6.003, 2.857, 0.0], [0.0, 4.406, 0.0], [-2.001, 2.857, 0.0], [-8.004, 0.0, 2.001], [-10.005, 1.308, 2.001], [-4.002, 0.0, 2.001], [-6.003, 1.308, 2.001], [0.0, 0.0, 2.001], [-2.001, 1.308, 2.001], [-8.004, 4.406, 4.002], [-10.005, 2.857, 4.002], [-4.002, 4.406, 4.002], [-6.003, 2.857, 4.002], [0.0, 4.406, 4.002], [-2.001, 2.857, 4.002], [-8.004, 0.0, 6.003], [-10.005, 1.308, 6.003], [-4.002, 0.0, 6.003], [-6.003, 1.308, 6.003], [0.0, 0.0, 6.003], [-2.001, 1.308, 6.003], [-4.02, 4.39, 7.956], [-7.988, 4.404, 7.981], [-11.99, 4.389, 7.961], [-1.999, 2.876, 7.99], [-9.988, 2.849, 8.025], [-6.009, 2.831, 8.042], [-4.01, 5.708, 9.912], [-7.984, 5.704, 9.964], [0.015, 5.691, 9.936], [-1.995, 1.266, 9.936], [-9.991, 1.278, 10.02], [-5.992, 1.335, 10.106], [-8.033, 4.39, 11.912], [-3.931, 4.441, 11.88], [0.019, 4.321, 11.853], [-9.982, 2.767, 12.073], [-2.015, 2.775, 11.945], [-5.972, 2.924, 12.162], [-3.244, 0.422, 13.68], [-8.241, 0.092, 13.991], [-12.255, 5.382, 14.125], [-5.883, 1.567, 14.755], [-10.355, 2.072, 14.759], [-1.335, 2.337, 14.692], [-5.354, 4.385, 14.984], [-2.478, 4.581, 16.198], [-8.895, 4.216, 16.6], [-8.417, 1.338, 16.718], [-3.487, 1.726, 16.551], [-11.824, 3.185, 17.202], [-6.057, 2.962, 17.658], [-11.617, 6.022, 16.975], [-5.823, 5.789, 17.713], [-8.677, 3.048, 19.578], [-2.604, 3.063, 19.024], [-8.682, 5.901, 19.512], [-2.49, 5.907, 18.84], [-11.583, 1.623, 19.765], [-5.435, 1.5, 20.346], [-11.429, 4.473, 19.922], [-5.68, 4.338, 20.333], [-8.392, 1.754, 22.266], [-2.37, 1.602, 21.701], [-8.362, 4.596, 22.292], [-2.223, 4.442, 21.575]]}}], "notes_on_the_results": {"notes": ["in cell 2 the thin contact has sheared, changed its structure or lost its order, as most atoms in its middle have left its crystal's sites, and the interface energy includes what that gained"]}, "run_times": ["structure search with the learned potential PET-MAD, 3 runs (116 to 170 atoms): 327 to 470 s each on 16 vCPUs (Intel Xeon).", "r²SCAN relaxation in our DFT code, 3 runs (116 to 170 atoms): 95 to 801 s each on 16 vCPUs (AMD EPYC).", "r²SCAN single point in our DFT code (118 atoms): 567 s on 16 vCPUs (AMD EPYC).", "r²SCAN single point in our DFT code (170 atoms): 218 s on 60 vCPUs (AMD EPYC).", "r²SCAN single point in our DFT code (116 atoms): 134 s on 16 vCPUs (AMD EPYC)."]}